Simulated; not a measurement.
{"formula": "BaSnO3", "space_group": "P2_1/c", "property": "band gap under pressure", "method": {"name": "r²SCAN, from cells of slightly less and more volume with the shape and atoms relaxed, at 0 K", "program": "dft", "known_error": "In our tests of r²SCAN on nine mostly stiff crystals without moments, the gap's dE/d ln V was on average 1.0 eV from the measured one and its dE/dP 7 meV per GPa, though a soft crystal's error per GPa can be many times that."}, "notes": ["The slopes leave out spin–orbit coupling, which can change them.", "The remaining notes are on the crystal's structure and ground state.", "The gap in r²SCAN is typically 20 to 30% too narrow, by our tests."], "values": {"gap_slope_with_pressure_meV_per_GPa": 48.4, "gap_slope_with_log_volume_eV": -5.1, "least_direct_gap_slope_with_log_volume_eV": -5.1, "hydrostatic_bulk_modulus_GPa": 105}, "measured": ["Measured on BaSnO3 (Pm-3m): bulk modulus 145.87 GPa (ceramic, 298 K, 95% dense, derived from measured E and G).", "Measured on BaSnO3 (Pm-3m): bulk modulus 145.8 GPa (polycrystal, 95% dense, ultrasonic pulse-echo)."], "structure": {"cell": {"a": 7.076, "b": 5.537, "c": 7.797, "beta": 97.66}, "sites": [["Ba", "4e", 0.1207, 0.2304, 0.1743], ["Sn", "4e", 0.4173, 0.7428, 0.5722], ["O", "4e", 0.1456, 0.6876, 0.0939], ["O", "4e", 0.3254, 0.0788, 0.9463], ["O", "4e", 0.4466, 0.5674, 0.8327]], "relaxed_in": "r²SCAN", "starting_structure": "a calculated one from the Alexandria database"}, "ground_state": {"method": "r²SCAN", "program": "dft", "energy_above_hull_meV_per_atom": 118, "band_gap_eV": 3.13, "band_gap_with_spin_orbit_eV": 3.12, "magnetic_order": "none"}, "notes_on_the_results": {"notes": ["With 2% less and more volume (steps of 0.02 in ln V), and the shape and atoms relaxed, the pressure changes by +2.23 and −1.98 GPa, which is a bulk modulus of 105 GPa. Each 1% of volume changes a by 0.35%, b by 0.31% and c by 0.33%, and the angles too.", "The r²SCAN gap changes by +105 meV when squeezed and by −99 meV when stretched, so dE/d ln V is −5.10 eV and dE/dP is 48.4 meV per GPa.", "The gap stays direct, so the least direct gap has nearly the same slope.", "The remaining notes are on the crystal's structure and ground state.", "The crystal lies 118 meV per atom above another structure of this formula, a measured one (COD 1538370) in space group Pm-3m."]}, "run_times": {"this_property": ["r²SCAN relaxation in a fixed cell, 7 runs (20 atoms, 144 k-points): from 11 s (1 step) to 39 s (4 steps) on 16 vCPUs, summing to 2.5 min.", "r²SCAN single point with band energies, 3 runs (20 atoms, 36 k-points): from 8 s (bands at 49 k-points) to 16 s (bands at 58 k-points) on 16 vCPUs, summing to 37 s.", "Together these used 51 vCPU-minutes."]}}